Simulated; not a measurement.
{"film": "amorphous In–Y oxide (In:Y = 5:1)", "defect": "an oxygen vacancy", "series": "Oxygen vacancies in amorphous In–Y oxide (In:Y = 5:1), from site to site", "method": "Plane-wave PAW DFT in our DFT code, at the one k-point (¼, ¼, ¼) and at the film's own fixed lattice. r²SCAN found the structures, with the middle of a smooth cutoff at 330 eV in the searches and then at 540 eV. HSE06, DD-PBE0 and HISS are single points at those structures, at 510 eV. DD-PBE0 has 1/ε∞ = 0.248 of exact exchange, by the film's calculated ε∞, and HISS is a double range-separated hybrid. An even number of electrons was relaxed without spin, and then tested for a lower magnetic state in r²SCAN, but in the hybrids only at saddles with a narrow gap. \"HSE06, relaxed\" is no single point, but has each structure converged again in HSE06. At each charge DFT relaxed starting structures about the site, and for a full shell that stayed there a learned potential proposed more. The lowest form at the site was taken, which needn't be the lowest in the cell. Where hops were searched, it then settled, step by step, into any lower minimum that it reaches with its electrons kept, either over less than 0.2 eV or, if that minimum is no hop away, by a way no higher than its lowest hop. Values are for the settled form unless they say otherwise. A vacancy lies at that O site of the perfect film which is left over when all O are matched to those by the least movement, so it can move while trapped electrons stay on some of the same metals. An ionised one often settles at another site, and its main level then includes that move. Annealing, which wasn't done, would let an ionised one find lower sites and the glass close up further about it, and so raise its levels. Where no other start held two electrons, some moved metals or an O by 1 to 3 Å to make room for them, and how fast such a form arises is unknown. A formation energy has the Fermi level at the conduction edge, counts O from ½O₂ and H from ½H₂ at rest, and has Kumagai and Oba's correction for a charge's images. A level (q/q′) is the Fermi level at which those charges tie. Levels are counted from the same method's conduction edge in the perfect cell, with its atoms at rest, so a negative one is in the gap and a positive one in the band. That edge is at Γ, from a 2×2×2 mesh. Electrons that spread over more than a quarter of the atoms are the band's, and give no value. Atoms' shares and charges, lengths and harmonic wavenumbers are r²SCAN's. A free energy adds the ideal gas and three modes for each atom that comes or goes, and no other change in the film's vibrations or edges. To see whether the glass itself had relaxed, each full shell's form was undone, with any missing O put back in the best of up to 25 holes. A form one hop away wasn't, and may include such a gain. It's the end of one of the lowest few hops, and others may end lower. A metal counts as bonded to O and to H within 2.65 and 2.45 Å for In and 2.95 and 2.7 Å for Y. A bond to O is broken or made if it passes that by 0.15 Å on both sides. Coordinates are in Å from the O, the vacant site, the H or the middle of two H.", "film's_making": "The film is modelled by 6 cubic and periodic cells of 150 atoms, with no surface and no hydrogen of their own. They're fully oxidised (In at +3, Y at +3), so no cation dopes them, and they have no carriers. A learned potential cooled each from a melt, at 30 K/ps from 1,900 to 700 K, at no pressure. Its cations began mixed at random, and cells so small can't show whether they would separate. 2 more of this film's cells were dropped for beginning to crystallise. r²SCAN relaxed the cells to zero pressure, though a cube keeps a shear stress, mostly of 1 to 2 GPa, and aged them: it put a vacancy (neutral, and +2) or a proton at each O, or a hydride beside each metal atom, relaxed, undid that and relaxed again, and kept forms that were over 0.04 eV lower with no O–O or metal–metal bond. A wider search can still find lower ones. A sputtered or ALD film isn't made so, and its structure may differ.", "known_errors": "A random sample of defects was repeated, across some tens of amorphous oxides of In or Sn with various other cations. At the same structures, 34 r²SCAN levels differed in VASP by 0.03 eV, and 70 formation energies by 0.05 (root mean squares; 2 and 4% of the gap). From each method's conduction edge, 136 levels lay on average 0.53 eV higher in r²SCAN than in the RPA with G₀W₀'s edge, and 0.38 higher in HSE06 (20 and 14% of G₀W₀'s gap). DD-PBE0's and HISS's differed from the RPA's by 2 and 4% of it (root mean squares), though their gaps are 19 and 23% wider. None of those was a one-electron level, or that of a hydroxyl's own search. The following tests are of the same methods in amorphous In–Ga–Zn oxides, and not in this film. At 34 sites r²SCAN's search was repeated with twice the effort and another seed. Of their 60 forms, 49 kept their energy within 0.05 eV. Seven came out lower, by up to 0.4 eV (about 30% of r²SCAN's gap), and four higher, by up to 0.75. Forms in five compositions were relaxed again in cells eight times as large, in r²SCAN at the lower cutoff and with no new search. Some bare vacancies then gave their electrons to the band, and fell by 0.4 to 1.5 eV (30% of r²SCAN's gap or more), so the small cell can hold forms that a film wouldn't. They were all three neutral ones whose filled level lay within 0.3 eV of the conduction edge, three of 13 from there to 0.7, and seven of nine at +1 within 0.6, but none of 13 deeper forms. With electrons kept at the defect, 39 levels moved by 0.05 eV (root mean square; 4% of that gap), and 81 formation energies by 0.06, but 20 others, in which more than five atoms move over 0.5 Å, by 0.18 (15%). Where the ionised vacancy barely stays at its site, how far it settles depends on the search. ", "lab_check": "Nothing that this method gives for defects in this film has been checked against measurements. Against six measured amorphous oxides with Sn or Mg, HSE06's gaps were on average 31% too narrow, and HISS's and DD-PBE0's 12 and 15% off (root mean squares). What follows is of the same method in oxides of In, Ga and Zn alone. We found no measured thermodynamic level or formation energy of this defect in an amorphous film, so those and their trends with composition are unchecked. In crystalline ZnO, each method makes the vacancy deep, with no stable +1 charge, as is observed. Its filled level's depth there was 32% (1.0 eV) less than its absorption peak's energy in HSE06, which misses our bar of 0.8 eV, and 9 to 11% less in DD-PBE0 and HISS. With no bar set, 53 neutral vacancies' filled levels in amorphous InGaZnO₄ were compared with the mean optical depths of states in two sorts of transistor, which were put down to vacancies only by comparison with DFT. On average HSE06's were 17 and 31% too shallow, DD-PBE0's 36 and 13% too deep, and HISS's within 15%. HSE06's gap of amorphous InGaZnO₄ is 21% under measured ones, and DD-PBE0's and HISS's are 8 to 9% over.", "cell": {"atoms": "In50 Y10 O90", "side_Å": 12.64, "film's_density_g/cm³": 6.63}, "site": "cell 2, site 88 (In3Y), an O that was chosen at random, apart from its cell's others, but its defect then led to a lower form of the cell, in which it needn't be a typical one", "that_O_in_the_perfect_film": {"its_metals_(and_how_many_O_each_has)": "In at 2.12 Å (5 O), In at 2.16 Å (6 O), In at 2.20 Å (6 O), Y at 2.23 Å (8 O)", "Bader_charge_e": -1.32, "electron's_potential_energy_over_the_mean_at_O_eV": 0.1, "atoms_within_3.5_Å_xyz": "O 0.00 0.00 0.00; In -0.74 -0.63 1.89; In 1.30 1.71 -0.24; In 0.17 -2.03 -0.83; Y -1.81 0.25 -1.28; O 0.68 -2.23 1.35; O 0.02 1.86 -2.02; O -2.50 0.60 1.07; O -0.22 -1.08 -2.66; O -2.02 -2.17 -0.50; O 2.73 0.53 1.17; O -0.36 2.84 1.02; O 2.30 -1.88 -1.03; O 0.27 0.61 3.18; In 2.77 -1.75 1.03"}, "cell's_gap_eV": {"r²SCAN": 1.64, "HSE06": 2.53, "DD-PBE0": 3.21, "HISS": 3.4, "HSE06, relaxed": 2.61}, "calculated_static_permittivity_in_the_correction": 16.1, "charges": [{"charge": "+2", "starting_structures": "28, of which 2 went to another place or bonding", "film's_change": {"furthest_move": "O by 0.84 Å", "move_over_0.5_Å": "2 O and 1 In", "bonds_broken": "2 In–O and 1 Y–O", "bonds_made": "3 In–O"}, "atoms_within_3.5_Å_xyz": "In 0.06 -2.20 -0.86; Y -1.97 0.14 -1.33; O -0.02 1.63 -1.74; O 0.56 -2.01 1.20; In 1.46 1.90 -0.22; In -0.77 -0.74 2.25; O -2.33 0.47 1.01; O -0.35 -1.07 -2.50; O 0.30 0.85 2.78; O 2.69 0.57 1.07; O 2.19 -1.87 -1.04; O -0.31 2.91 0.91; O -2.09 -2.18 -0.54; In 2.77 -1.69 0.97", "formation_energy_eV": {"r²SCAN": 3.53, "HSE06": 3.68, "DD-PBE0": 4.3, "HISS": 4.8, "HSE06, relaxed": 3.74}, "of_which_the_images'_correction_in_r²SCAN_eV": 0.31, "a_lower_form_one_hop_away": {"hop": "the vacancy moves", "barrier_in_r²SCAN_eV": 0.47, "formation_energy_eV": {"r²SCAN": 2.06, "HSE06": 2.18, "DD-PBE0": 2.8, "HISS": 3.19, "HSE06, relaxed": 2.23}}}, {"charge": "+1", "starting_structures": "3, of which 3 gave electrons to the conduction band", "no_form": "r²SCAN found none here, and the hybrids weren't tried."}, {"charge": "0", "starting_structures": "69, of which 49 gave electrons to the conduction band, 2 trapped their charge elsewhere in the film and 9 went to another place or bonding", "trapped_electrons": {"of_the_highest_filled_level": "In with 5 O has 15% (and gains 0.58 e), In with 4 O has 14% (and gains 0.45 e), Y with 6 O has 6% (and gains 0.07 e)", "closest_of_those_metals": "In–In at 3.09 Å, against 3.19 in the perfect film"}, "film's_change": {"furthest_move": "O by 2.12 Å", "move_over_0.5_Å": "8 O and 1 In", "bonds_broken": "6 In–O and 2 Y–O", "bonds_made": "6 In–O"}, "atoms_within_3.5_Å_xyz": "In -0.78 -0.76 1.87; In 0.14 -2.02 -0.80; Y -1.80 0.36 -1.26; In 1.50 1.84 -0.17; O 0.16 1.83 -1.78; O -0.20 -0.74 -2.51; O -2.41 0.66 1.07; O 0.81 -2.23 1.45; O 2.61 0.53 1.19; O 2.26 -1.76 -0.99; O -0.29 2.88 1.06; O 0.13 0.62 3.17", "trapped_electrons'_Kohn–Sham_level_eV": {"r²SCAN": -0.31, "HSE06": -0.7, "DD-PBE0": -1.33, "HISS": -1.04}, "formation_energy_eV": {"r²SCAN": 6.74, "HSE06": 6.45, "DD-PBE0": 6.49, "HISS": 7.0}}], "level_(+2/0)_from_the_conduction_edge_eV": {"r²SCAN": 1.61, "HSE06": 1.39, "DD-PBE0": 1.09, "HISS": 1.1}, "that_level_with_the_lower_forms_one_hop_away_eV": {"r²SCAN": 2.34, "HSE06": 2.14, "DD-PBE0": 1.84, "HISS": 1.9}, "stable_charge_at_the_conduction_edge,_before_any_hop": {"r²SCAN": "+2", "HSE06": "+2", "DD-PBE0": "+2", "HISS": "+2"}, "those_methods_agree_on_it": true, "notes": ["Adding this defect and undoing it lowered the cell by 0.10 eV in r²SCAN, so the search began again from the lower cell, in which the chosen O may have moved, and all values are counted from that.", "At charge 0, relaxing in HSE06 led to another structure, with a move of 2.1 Å, so that has no value.", "At charge 0, r²SCAN's search found a way under 0.2 eV high on which it gives electrons to the conduction band.", "At charge 0, a start whose charge was trapped further off, and so doesn't count as this defect's, lay 2.0 eV lower in the search.", "At charge 0, the first starts gave no form, so further ones moved metals or an O by 1 to 3 Å, and how fast this one arises is unknown.", "At charge 0, a start in which the vacancy went to another site lay 3.3 eV lower in the search."], "note_on_the_runs": "A run of rough relaxations has up to four, with the time of all and the steps of the longest.", "run_times": ["rough r²SCAN relaxations of a search, in our DFT code, 79 runs (149 to 150 atoms): 53 to 1,951 s each on 4 vCPUs (AMD EPYC, Intel Xeon).", "relaxations with a learned potential, and not DFT, 4 runs (149 atoms): 3 to 8 s each on one shared H100.", "r²SCAN relaxation and single point, in our DFT code, 4 runs (149 to 150 atoms): 192 to 897 s each on 8 vCPUs (AMD EPYC, Intel Xeon).", "single points in HSE06, DD-PBE0, HISS, with the search for lower states, in our DFT code, 3 runs (149 to 150 atoms): 42 to 65 s each on one H100.", "HSE06 relaxation and single point, in our DFT code, 3 runs (149 to 150 atoms): 26 to 30 s each on one H100.", "the molecule O₂ in each method, in our DFT code (2 atoms): 44 s on one H200.", "r²SCAN force constants by finite differences, in our DFT code (150 atoms): 885 s on 8 vCPUs (Intel Xeon).", "single points in r²SCAN, HSE06, DD-PBE0, HISS, with the search for lower states, in our DFT code (150 atoms): 122 s on one H100.", "single points in HSE06, with the search for lower states, in our DFT code (150 atoms): 32 s on one H100."]}